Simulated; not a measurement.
{"formula": "Li3SbO4", "space_group": "P2/c", "property": "point defect", "of": {"defect": "C on O's site", "site": ["O", "4g", 0.2762, 0.3977, 0.5061]}, "method": {"name": "r²SCAN supercell at one k-point, searched from several starting structures in PBEsol, relaxed in VASP, given its energies by single points in our DFT code, corrected for its size, and set against HSE06's band edges", "program": "VASP 6.6.1 for the supercells' structures, with our DFT code for their energies, our DFT code for the band edges and the permittivity, and pydefect 0.10.1 for the correction", "known_error": "Twenty-four acceptors' levels were 0.26 eV from measured ones on average, and mostly too deep; formation energies were 0.5 eV off for Schottky and Frenkel pairs, nearly all in halides, and a like calculation of neutral oxygen vacancies was 0.8 eV off. All those tests but the oxygen vacancies' had VASP's energies for the supercells, and not our DFT code's. The cells weren't relaxed again in our DFT code, which would usually change the energies only slightly. A capture's relaxation and emission peak are more sensitive to that."}, "notes": ["The remaining notes are on the crystal's structure and ground state.", "The gap in r²SCAN is typically 20 to 30% too narrow, by our tests."], "caution": "Some of these results are doubtful; see the notes after them.", "structure": {"cell": {"a": 5.113, "b": 6.079, "c": 5.113, "beta": 108.54}, "sites": [["Li", "2e", 0, 0.0709, 0.25], ["Li", "2e", 0, 0.6469, 0.25], ["Li", "2f", 0.5, 0.8891, 0.25], ["Sb", "2f", 0.5, 0.3555, 0.25], ["O", "4g", 0.255, 0.1386, 0.0227], ["O", "4g", 0.2762, 0.3977, 0.5061]], "relaxed_in": "r²SCAN", "starting_structure": "a measured one from the Crystallography Open Database"}, "values": {"host_band_gap_eV": 5.15, "stable_charges": null, "transition_levels": [{"charges": "+4/+2", "above_valence_band_eV": 2.3, "below_conduction_band_eV": 2.85}, {"charges": "+2/0", "above_valence_band_eV": 2.72, "below_conduction_band_eV": 2.43}, {"charges": "0/-1", "above_valence_band_eV": 3.2, "below_conduction_band_eV": 1.94}, {"charges": "-1/-2", "above_valence_band_eV": 4.21, "below_conduction_band_eV": 0.94}], "formation_energy_with_fermi_level_at_valence_band_top_eV": {"+4": -4.6, "+3": -1.99, "+2": 0.0, "+1": 2.73, "0": 5.44, "-1": 8.64, "-2": 12.85}, "formation_energy_with_fermi_level_in_mid_gap_eV": 5.15, "growth_for_these_energies": {"favours_the_defect": "most", "chemical_potentials_from_elements_at_0_K_eV": {"C": -0.45, "O": -2.73}, "in_equilibrium_with": ["elemental Sb", "solid Li₅SbO₅ from the Materials Project", "solid Li₂CO₃ from the Materials Project"]}, "unpaired_electrons": {"+4": 0, "+2": 0, "0": 0, "-1": 1, "-2": 0}}, "ground_state": {"method": "r²SCAN", "program": "our DFT code", "energy_above_hull_meV_per_atom": 0, "magnetic_order": "none"}, "notes_on_the_results": {"notes": ["Charges from +4 to −2 were calculated, in a supercell of 96 atoms whose images lie 9.9 Å apart. There, at one mean-value k-point, away from Γ, VASP relaxed 24 defect structures with PBEsol, and then, with r²SCAN, the best at each charge that the defect held. A relaxation stops, often at its first step in the second functional, once it is predicted to gain under 4 meV more in the first or 8 meV in the second, and that gain is counted. One that runs out of steps may have up to 50 meV left. The size correction (after Kumagai and Oba) uses a static permittivity of 11.6 to 14.1 by axis. Of two sites it is on the one that is lowest at a charge of −2, by 2.10 eV in PBEsol. Its other charges were started only there, and on another site its levels may differ.", "Aligned by the mean electrostatic potential, HSE06's valence-band top lies 0.82 eV below r²SCAN's, and its conduction-band bottom 0.29 eV above r²SCAN's, whose gap is 4.03 eV with the supercell's settings. These values leave out spin–orbit coupling, which hardly changes the ground state's gap. Unless it is said below, a deep level stays put while those edges move, so its depth changes by that edge's shift.", "The formation energies and levels are from single points in our DFT code with r²SCAN, at the same k-point, on the structures that VASP relaxed: the perfect cell's and the defect's at charges of +4, +3, +2, +1, 0, −1 and −2. The elements' energies are our DFT code's too, as the chemical potentials are. The structures, the spins, the orbitals that decide which states count and the relaxation that follows a capture are VASP's. So are r²SCAN's own gap and band edges above, and the energy by which the perfect crystal traps a carrier, which therefore compares only roughly with the energies here.", "The level (+4/+2) takes more than one electron at once (negative U), and there the charge +3 lies 0.30 eV higher. The level (+2/0) takes more than one electron at once, but there the charge +1 lies 0.02 eV higher, so near that a negative U isn't shown.", "At a charge of −2, it has 2 Sb at 2.01 to 2.03 Å and 4 Li at 2.09 to 2.21 Å, where O had 2 Sb at 2.01 to 2.05 Å and 3 Li at 2.18 to 2.24 Å. At a charge of −1, with one unpaired electron and 67% of the atoms' spin on one C, it has 2 Sb at 2.08 Å and 4 Li at 2.14 to 2.31 Å, where O had 2 Sb at 2.01 to 2.05 Å and 3 Li at 2.18 to 2.24 Å. At a charge of 0, it has 1 O at 1.24 Å, 2 Sb at 2.14 to 2.17 Å and 2 Li at 2.39 to 2.43 Å, where O had 2 Sb at 2.01 to 2.05 Å and 3 Li at 2.18 to 2.24 Å (of which 1 Li is now 2.47 Å away), and one O atom has moved 1.8 Å towards the defect's site. At a charge of +2, it has 1 O at 1.24 Å, 2 Sb at 2.17 to 2.21 Å and 1 Li at 2.42 Å, where O had 2 Sb at 2.01 to 2.05 Å and 3 Li at 2.18 to 2.24 Å (of which 2 Li are now 2.45 Å away), and one O atom has moved 1.7 Å towards the defect's site. At a charge of +4, it has 2 O at 1.31 Å and 1 Li at 2.27 Å, where O had 2 Sb at 2.01 to 2.05 Å and 3 Li at 2.18 to 2.24 Å (of which 2 Li are now 2.49 to 3.58 Å away and 2 Sb are now 2.85 to 3.88 Å away), and lies 1.9 Å off the site, and one Li atom has moved 1.1 Å off its site.", "O₂ is taken as no richer than at 1000 K and 1 bar, and all else is at 0 K. With the Fermi level less than 1.15 eV above the valence-band top its energy is below zero, so it would form until it had pushed the Fermi level back.", "The size correction reaches 2.1 eV, so the energy at a charge of +4 is less sure. No charge more positive than +4 was calculated, though it may reach one, so a level may be missing, and the formation energy too high. Only the nearest neighbours are listed, so longer bonds may be left out. HSE06 often makes so wide a gap too narrow, by a few tenths of an eV or, in the widest, by over 2 eV, so levels may lie further from one edge or both than is given, and one just inside the true gap may be missed. The edges' error also passes into the formation energies of charged states, and of those with a shallow or localised carrier.", "With two or more holes, this defect may have a lower structure than the search found, since the atoms around it can then bond or move in more ways than were tried. So the values that this is likeliest to change aren't given, and the others are for the structures that were found."]}, "run_times": {"this_property": ["Our DFT code, r²SCAN single point (16 atoms, 60 k-points): 8 s on 4 vCPUs (Intel Xeon 6975P-C).", "Our DFT code, HSE06 single point with band energies (16 atoms, 45 k-points, bands at 2 k-points): 59 s on 16 vCPUs (Intel Xeon).", "Our DFT code, r²SCAN single point with band energies (16 atoms, 126 k-points, bands at 4 k-points): 13 s on 4 vCPUs (Intel Xeon 6975P-C).", "Our DFT code, r²SCAN DFPT Γ-point phonons, permittivity and Born charges with their ground state (16 atoms, 60 k-points, further k-points of its own for the field's response): 26 s on 16 vCPUs (AMD EPYC).", "pydefect, finite-size charge corrections, 30 runs: 2 to 4 s each on 4 vCPUs, summing to 72 s.", "Our DFT code, r²SCAN single point, 8 runs (96 atoms, 1 k-point): from 23 s (charged cell) to 71 s (spin-polarised, charged cell) on 4 vCPUs (Intel Xeon), summing to 5.4 min.", "Its runs, timed or not, include those on the perfect crystal, and any on an element, but not those behind its hull of competing phases."]}}